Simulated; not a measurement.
{"formula": "C6H4Cl2CoN2", "space_group": "Pnma", "property": "orbital make-up of the electronic states", "method": {"name": "r²SCAN+rVV10, with Löwdin's projections of the states", "program": "our DFT code", "known_error": "In our tests on 61 crystals, our DFT code and VASP agreed within 0.05 eV on a centre and 1 point on a share nine times in ten, but another choice of orbitals often changes a share by 10 to 60% of itself, and typically moves a centre by 0.1 eV, or by 0.3 for an early metal's d and 0.7 for a metal's p."}, "notes": ["Our DFT code projects the states on free atoms' orbitals, made orthogonal by Löwdin's method, and our own script averages over energy, so counts and shares are approximate.", "A shell's centre is the mean energy of the middle 80% of its filled states, over all its element's atoms, and its marks are the means around their 10% and 90% points. Its count includes its share of the bonds, so a formally empty shell has one too.", "Energies are from the valence-band top, and states are counted down to −12 eV. A shell may have gaps between its marks, so its centre is a mean and needn't be a level. Weight in a distant band can pull a mark far out, and the centre too.", "The shares of the highest filled and the lowest empty state are means over any states that are degenerate with them. Those within 0.3 eV can differ, since a flatter band nearby can outweigh that state.", "The rest of the states lies in shells that aren't named, such as most elements' outer s, or in no orbital, as between the atoms. Most metals' empty p shells aren't projected on, so their neighbours' counts and shares take in part of that weight.", "The remaining notes are on the crystal's structure and ground state.", "Without a U, the gap in r²SCAN+rVV10 of a compound with moments on an open d shell can be several times too narrow.", "r²SCAN+rVV10 can choose the wrong magnetic order, or give one to a crystal that really has none."], "caution": "Some of these results are doubtful; see the notes after them.", "structure": {"cell": {"a": 16.088, "b": 3.535, "c": 14.158}, "sites": [["Co", "4c", 0.0218, 0.25, 0.1115], ["C", "4c", 0.1145, 0.25, 0.2921], ["C", "4c", 0.167, 0.25, 0.4537], ["C", "4c", 0.1816, 0.25, 0.3545], ["C", "4c", 0.2035, 0.25, 0.1643], ["C", "4c", 0.2626, 0.25, 0.3186], ["C", "4c", 0.2731, 0.25, 0.2217], ["N", "4c", 0.1558, 0.25, 0.5343], ["N", "4c", 0.1257, 0.25, 0.1986], ["H", "4c", 0.0509, 0.25, 0.3174], ["H", "4c", 0.2094, 0.25, 0.0882], ["H", "4c", 0.3154, 0.25, 0.3659], ["H", "4c", 0.3342, 0.25, 0.1902], ["Cl", "4c", 0.0468, 0.25, 0.8065], ["Cl", "4c", 0.4121, 0.25, 0.5135]], "relaxed_in": "r²SCAN+rVV10", "starting_structure": "a measured one from the Crystallography Open Database"}, "values": {"filled_shells": {"Co 3d": {"electrons_per_atom": 7.3, "centre_eV": -2.05, "lower_mark_eV": -4.4, "upper_mark_eV": -0.1}, "C 2p": {"electrons_per_atom": 2.6, "centre_eV": -5.53, "lower_mark_eV": -9.9, "upper_mark_eV": -2.1}, "N 2p": {"electrons_per_atom": 3.4, "centre_eV": -4.14, "lower_mark_eV": -7.1, "upper_mark_eV": -2.2}, "H 1s": {"electrons_per_atom": 0.7, "centre_eV": -6.42, "lower_mark_eV": -10.1, "upper_mark_eV": -3.9}, "Cl 3p": {"electrons_per_atom": 5.6, "centre_eV": -2.85, "lower_mark_eV": -4.6, "upper_mark_eV": -1.0}}, "shares_within_0.3_eV_of_the_valence_band_top_percent": {"Co 3d": 85, "Cl 3p": 11, "C 2p": 2, "the rest": 1}, "shares_within_0.3_eV_of_the_conduction_band_bottom_percent": {"Co 3d": 94, "Cl 3p": 4, "the rest": 2}, "shares_of_the_highest_filled_state_percent": {"Co 3d": 85, "Cl 3p": 14, "C 2p": 1, "the rest": 1}, "shares_of_the_lowest_empty_state_percent": {"Co 3d": 96, "Cl 3p": 1, "the rest": 2}, "other_spins_edge_below_the_valence_band_top_eV": 0.28, "other_spins_edge_above_the_conduction_band_bottom_eV": 0.53, "top_and_bottom_have_opposite_spins": false}, "ground_state": {"method": "r²SCAN+rVV10", "program": "our DFT code", "energy_above_hull_meV_per_atom": 253, "magnetic_order": "ferromagnetic", "kind_of_order_is_decided_in_this_method": false}, "notes_on_the_results": {"notes": ["What a shell has below the lowest energy that is counted, as in the 2s bands of N, O and F, is left out, so its count can be short. That limit may run through a band here, so the marks and centres of H 1s may depend on it.", "The remaining notes are on the crystal's structure and ground state.", "The crystal's relaxation moved far from the starting structure.", "The magnetic order is undecided, since the lowest states are too close to rank with confidence."]}, "run_times": {"this_property": ["Our DFT code, r²SCAN+rVV10 single point with density of states (60 atoms, 63 k-points, 256-point k-mesh for the density of states, spin-polarised): 6.1 min on 16 vCPUs (AMD EPYC)."]}}